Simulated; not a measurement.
{"formula": "KRuRhAs2", "space_group": "I-4m2", "property": "orbital make-up of the electronic states", "method": {"name": "r²SCAN, with Löwdin's projections of the states", "program": "our DFT code", "known_error": "In our tests on 61 crystals, our DFT code and VASP agreed within 0.05 eV on a centre and 1 point on a share nine times in ten, but another choice of orbitals often changes a share by 10 to 60% of itself, and typically moves a centre by 0.1 eV, or by 0.3 for an early metal's d and 0.7 for a metal's p."}, "notes": ["Our DFT code projects the states on free atoms' orbitals, made orthogonal by Löwdin's method, and our own script averages over energy, so counts and shares are approximate.", "A shell's centre is the mean energy of the middle 80% of its filled states, over all its element's atoms, and its marks are the means around their 10% and 90% points. Its count includes its share of the bonds, so a formally empty shell has one too.", "Energies are from the Fermi level, and states are counted down to −12 eV, or −17 for K 3p, As 4s and As 4p. A shell may have gaps between its marks, so its centre is a mean and needn't be a level. Weight in a distant band can pull a mark far out, and the centre too.", "Densities of states are of both spins, and are converged to about 5%, except beside narrow peaks and in dips. Those at the Fermi level are averaged over about 0.1 eV, so beside a steep edge they take in its tail.", "The empty d shell of K isn't projected on, though those of Ca, Sr and Ba are. So the other atoms' figures take in part of that weight, and can read up to about a fifth higher than they would beside one of those three.", "The rest of the states lies in shells that aren't named, such as most elements' outer s, or in no orbital, as between the atoms. Most metals' empty p shells aren't projected on, so their neighbours' counts and shares take in part of that weight."], "structure": {"cell": {"a": 4.037, "c": 13.329}, "sites": [["K", "2a", 0, 0, 0], ["Ru", "2c", 0, 0.5, 0.25], ["Rh", "2d", 0, 0.5, 0.75], ["As", "4e", 0, 0, 0.3495]], "relaxed_in": "r²SCAN", "starting_structure": "a calculated one from the Open Quantum Materials Database"}, "values": {"filled_shells": {"K 3p": {"electrons_per_atom": 6.0, "centre_eV": -14.85, "lower_mark_eV": -15.0, "upper_mark_eV": -14.8}, "Ru 4d": {"electrons_per_atom": 7.4, "centre_eV": -2.42, "lower_mark_eV": -5.1, "upper_mark_eV": -0.7}, "Rh 4d": {"electrons_per_atom": 8.4, "centre_eV": -2.9, "lower_mark_eV": -5.0, "upper_mark_eV": -1.0}, "As 4s": {"electrons_per_atom": 1.7, "centre_eV": -11.4, "lower_mark_eV": -12.1, "upper_mark_eV": -6.3}, "As 4p": {"electrons_per_atom": 3.5, "centre_eV": -3.69, "lower_mark_eV": -5.3, "upper_mark_eV": -1.2}}, "states_at_the_fermi_level_per_eV_per_atom": 0.27, "mean_states_per_eV_per_atom_in_ranges_from_the_fermi_level": {"−1.5 to 0 eV": 0.77, "−0.3 to 0 eV": 0.3, "0 to 0.3 eV": 0.24, "0 to 1.5 eV": 0.32}, "shares_at_the_fermi_level_percent": {"Ru 4d": 35, "As 4p": 34, "Rh 4d": 22, "As 4s": 3, "the rest": 6}, "states_at_the_fermi_level_per_eV_per_atom_of_its_element": {"Ru 4d": 0.48, "Rh 4d": 0.29, "As 4s": 0.017, "As 4p": 0.23}}, "ground_state": {"method": "r²SCAN", "program": "our DFT code", "energy_above_hull_meV_per_atom": 0, "magnetic_order": "none"}, "notes_on_the_results": {"notes": ["Within 1.5 eV of the Fermi level the density of states, per eV and atom and averaged over about 0.1 eV, is highest (1.34) at −1.20 eV. It stays above half of that from −2.03 to −0.63 eV, which reaches beyond those 1.5 eV. Within 1.5 eV of the Fermi level it is lowest (0.15) at +0.40 eV."]}, "run_times": {"this_property": ["Our DFT code, r²SCAN single point with density of states (5 atoms, 9×9×9 k-mesh, 17×17×17 k-mesh for the density of states): 25 s on 16 vCPUs (Intel Xeon)."]}}